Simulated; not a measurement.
{"formula": "TiTaTe4", "space_group": "P-3m1", "property": "orbital make-up of the electronic states", "method": {"name": "r²SCAN+rVV10, with Löwdin's projections of the states", "program": "our DFT code", "known_error": "In our tests on 61 crystals, our DFT code and VASP agreed within 0.05 eV on a centre and 1 point on a share nine times in ten, but another choice of orbitals often changes a share by 10 to 60% of itself, and typically moves a centre by 0.1 eV, or by 0.3 for an early metal's d and 0.7 for a metal's p."}, "notes": ["Our DFT code projects the states on free atoms' orbitals, made orthogonal by Löwdin's method, and our own script averages over energy, so counts and shares are approximate.", "A shell's centre is the mean energy of the middle 80% of its filled states, over all its element's atoms, and its marks are the means around their 10% and 90% points. Its count includes its share of the bonds, so a formally empty shell has one too.", "Energies are from the Fermi level, and states are counted down to −17 eV. A shell may have gaps between its marks, so its centre is a mean and needn't be a level. Weight in a distant band can pull a mark far out, and the centre too.", "Densities of states are of both spins, and are converged to about 5%, except beside narrow peaks and in dips. Those at the Fermi level are averaged over about 0.1 eV, so beside a steep edge they take in its tail.", "The rest of the states lies in shells that aren't named, such as most elements' outer s, or in no orbital, as between the atoms. Most metals' empty p shells aren't projected on, so their neighbours' counts and shares take in part of that weight.", "These states are calculated without spin–orbit coupling, which would split Ta 5d and Te 5p."], "values": {"filled_shells": {"Ti 3d": {"electrons_per_atom": 2.8, "centre_eV": -2.39, "lower_mark_eV": -5.9, "upper_mark_eV": -0.6}, "Ta 5d": {"electrons_per_atom": 4.1, "centre_eV": -2.9, "lower_mark_eV": null, "upper_mark_eV": -0.4}, "Te 5s": {"electrons_per_atom": 1.8, "centre_eV": -11.5, "lower_mark_eV": -12.4, "upper_mark_eV": -8.0}, "Te 5p": {"electrons_per_atom": 4.3, "centre_eV": -3.15, "lower_mark_eV": -5.1, "upper_mark_eV": -1.3}}, "states_at_the_fermi_level_per_eV_per_atom": 0.6, "mean_states_per_eV_per_atom_in_ranges_from_the_fermi_level": {"−1.5 to 0 eV": 0.42, "−0.3 to 0 eV": 0.43, "0 to 0.3 eV": 0.63, "0 to 1.5 eV": 0.85}, "shares_at_the_fermi_level_percent": {"Ta 5d": 42, "Ti 3d": 32, "Te 5p": 21, "Te 5s": 1, "the rest": 4}, "states_at_the_fermi_level_per_eV_per_atom_of_its_element": {"Ti 3d": 1.17, "Ta 5d": 1.51, "Te 5s": 0.012, "Te 5p": 0.19}}, "structure": {"cell": {"a": 3.736, "c": 13.568}, "sites": [["Ti", "1a", 0, 0, 0], ["Ta", "1b", 0, 0, 0.5], ["Te", "2d", "1/3", "2/3", 0.1267], ["Te", "2d", "1/3", "2/3", 0.6313]], "relaxed_in": "r²SCAN+rVV10", "starting_structure": "a calculated one from the Materials Project"}, "ground_state": {"method": "r²SCAN+rVV10", "program": "our DFT code", "energy_above_hull_meV_per_atom": 19, "magnetic_order": "none"}, "notes_on_the_results": {"notes": ["Part of Ta 5d lies far down, among the s bands, which pull its lower mark down to −7.5 eV, so that isn't given as a value.", "Within 1.5 eV of the Fermi level the density of states, per eV and atom and averaged over about 0.1 eV, is highest (1.68) at +1.25 eV. Within 1.5 eV of the Fermi level it is lowest (0.32) at +0.80 eV."]}, "run_times": {"this_property": ["Our DFT code, r²SCAN+rVV10 single point with density of states (6 atoms, 363 k-points, 2,000-point k-mesh for the density of states): 23 s on 16 vCPUs (Intel Xeon)."]}}